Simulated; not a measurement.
{"series": "desorption of a group V dimer, as the top layers change (reaction: 2 Sb (top layer) → Sb₂(g) + a dimer vacancy; crystal: Si; face: (001)-2×1; cover of the other sites: none; strain: strained by +3.0% in its plane; at the two atoms of one dimer (bare Sb and bare Sb))", "what_changes": "the top layers", "about": "These values are gathered from the members' own records, and the series may have further members that aren't given here. A pair of members is compared in the methods that have both. The methods disagree on it if two put it in opposite orders, each by more than any stated margin, and it's otherwise too close to tell if one is within that margin. Signs are counted likewise. A percentage is null where the mean size is within the margin. Agreement between methods doesn't show that they're right.", "quantities": [{"quantity": "the reaction energy, in eV", "methods_and_checks": ["Plane-wave PAW DFT on slabs in the DFT code, with no zero-point terms. A learned potential proposed the structures, r²SCAN+rVV10 converged them, and any other method is a single point on those. This sort of step hasn't been checked against measurements. Where 17 of our saddles' energies from the gas were set against experiments, mostly for small molecules on silicon and metals, r²SCAN+rVV10 was off by 0.38 eV on average (70% of their mean size), and too low in 16. On the same structures the error was 0.30 eV (55%) in rev-vdW-DF2, 0.28 eV (51%) in RPBE. RPBE has no dispersion term, so can put a state that dispersion binds, as it does a large adsorbed molecule, far too high. The methods' agreement is therefore also counted without it."], "members": [{"member": "one whole layer of the element that leaves", "note": "Its own record lists a doubt.", "r²SCAN+rVV10": 6.04, "HSE06-D3(BJ)": 6.66, "rev-vdW-DF2": 5.27, "RPBE": 4.23}, {"member": "the crystal's own", "r²SCAN+rVV10": 5.93, "HSE06-D3(BJ)": 6.39, "rev-vdW-DF2": 5.39, "RPBE": 4.59}], "agreement": {"margin": 0.03, "all methods but RPBE": {"on_each_member's_sign": {"agree": 2, "disagree": 0}, "on_each_pair's_order": {"agree": 0, "disagree": 1}}, "all methods": {"on_each_member's_sign": {"agree": 2, "disagree": 0}, "on_each_pair's_order": {"agree": 0, "disagree": 1}}, "HSE06-D3(BJ) against r²SCAN+rVV10": {"on_each_member's_sign": {"agree": 2, "disagree": 0}, "on_each_pair's_order": {"agree": 1, "disagree": 0}, "mean_difference": 0.54, "mean_absolute_difference_as_percent_of_the_mean_size": 9.0, "mean_absolute_difference_in_changes_between_members_as_percent_of_their_mean_size": 145.5}, "rev-vdW-DF2 against r²SCAN+rVV10": {"on_each_member's_sign": {"agree": 2, "disagree": 0}, "on_each_pair's_order": {"agree": 0, "disagree": 1}, "mean_difference": -0.655, "mean_absolute_difference_as_percent_of_the_mean_size": 10.9, "mean_absolute_difference_in_changes_between_members_as_percent_of_their_mean_size": 209.1}, "RPBE against r²SCAN+rVV10": {"on_each_member's_sign": {"agree": 2, "disagree": 0}, "on_each_pair's_order": {"agree": 0, "disagree": 1}, "mean_difference": -1.57, "mean_absolute_difference_as_percent_of_the_mean_size": 26.3, "mean_absolute_difference_in_changes_between_members_as_percent_of_their_mean_size": 427.3}}}]}